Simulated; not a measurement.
{"title": "Electromigration barriers: the Pd vacancy on Pd2Si(10-11)", "crystal": {"formula": "Pd2Si", "structure": "Fe2P type", "space group": "P-62m (189)", "r²SCAN conventional cell's edges in Å, and its angles": [6.471, 6.471, 3.501, 90.0, 90.0, 120.0]}, "face": "An ideal cut, bare and relaxed, with no search for a reconstruction or segregation. It has Pd outermost. Of this plane's 8 ideal cuts it's the lowest in r²SCAN, at the exact composition. Those cuts are all between whole layers. A face with only part of its top layer wasn't among them, and can be lower.", "method": "Plane-wave PAW DFT, in a periodic slab of 87 atoms, 9.0 Å thick, with its lowest layers held, about 15 Å of vacuum and a dipole correction, at the perfect crystal's lattice at 0 K, with no spin–orbit coupling or zero-point energy. The learned potential PET-MAD proposed the starting structures, and gives none of the values. Structures and vibrations are r²SCAN's, without spin, with 0.25 eV of Gaussian smearing and k-points about 0.24 Å⁻¹ apart. Energies are single points on an interpolated mesh that is twice as fine, extrapolated from 0.15 eV of smearing to none, each with a search for lower electronic and magnetic states at 0.27 Å⁻¹. PBEsol and RPBE take those structures, scaled to their own volumes of the crystal. The smooth cutoff's middle is 390 eV in r²SCAN and 360 eV in the others. The vibrations of the saddle of hop 6 were run separately, in 7 minutes on an H100, and aren't among its listed runs.", "lab_check": "This method missed its lab check. The main method differed from 11 measured barriers of a metal's own adatom, on faces of Al, Cu, Ir, Rh and W, by 22% on average (9 too high), and gave no value for 1 more. Our limit for passing is 20%. Vacancies, formation energies and compounds' faces are unchecked.", "our_tests": "In r²SCAN, on pure metals, larger slabs moved 47 defects' easiest barriers on average by 5% of their mean size (0.29 eV at most, and 8 by over 10%), their formation energies by 10% (0.22 eV, and 22), and 39 activation energies by 4% (0.28 eV, and 7). Denser k-points moved barriers and activation energies by under 1% on average, and δD's prefactor by up to twofold. Compounds' faces weren't tested so. A search can miss a lower form or route. ", "about": "As this defect travels it carries 1 Pd atom the other way. A migration barrier is the highest saddle of the lowest route found on which the defect advances without end, over the lowest form that has the same atoms, which needn't lie on that route. How much it carries depends on its number too, so the activation energy adds its formation energy, with atoms taken from or given to the bulk. That is an effective energy at 300 °C, with the chemical potentials that the bulk's single defects set at the exact composition. δD is its number per area in equilibrium, with its vibrations' entropy, times its diffusion coefficient and an atom's volume, on a terrace with no steps or thermal expansion. Neither δD nor the activation energy is given where it forms for under 0.15 eV in this slab, since a face with so cheap a defect wouldn't stay as it was cut. Rates are from classical harmonic transition-state theory, with the forms in equilibrium with each other, and are poor for barriers under about 0.15 eV. All methods use r²SCAN's vibrations of all the free atoms, in which any mode under 0.4 THz counts as that, but for a saddle's unstable one. Diffusion is that of a walk on the listed hops. A hop with no prefactor of its own takes that of r²SCAN's limiting one, and a form with no vibrations of its own takes the entropy of r²SCAN's lowest. The walk's count of parallel paths can be threefold off. The temperatures stand for a working chip, an accelerated test and the hottest step in making its wiring, at zero pressure. The current's force isn't calculated here. Lengths are in Å, volumes in Å³, charges in e and moments in μB. Directions have three indices. Bader charges are rough, and are left out where the program found their basins unstable.", "search": {"about": "The potential tried hops of near atoms of either element into an empty site, and of two in a chain where one alone fell back. The defect had to stay within about 5 Å across, with at most three further misplaced atoms or empty sites, and no deeper than 1.6 Å. That width left out its displaced neighbours. A second search, from another seed, went on from the first. It sought no saddle over 7 eV. r²SCAN screened the likely hops by single points, and refined the lowest routes by climbing-image elastic bands.", "on the potential": {"forms": 104, "elastic bands": 471}, "in r²SCAN": {"single points": 50, "relaxations": 7, "elastic bands": 11}}, "supercell": [[9.7071, 6.6082, 0.0], [-9.7071, 6.6082, 0.0], [0.0, 0.0, 24.0]], "top layers of the clean face, in r²SCAN": {"Si": {"mean Bader charge": 0.74}, "Pd": {"mean Bader charge": -0.46}}, "forms, with energies over each method's lowest": [{"form": 1, "energy, eV": {"r²SCAN": 0.0, "PBEsol": 0.0, "RPBE": 0.0}, "in r²SCAN": {"parts": [{"part": "Pd vacancy", "site's depth under the top": 0.0, "neighbours": {"Si": "1 at 2.22, 1 at 2.39, 1 at 2.53", "Pd": "1 at 2.51, 1 at 2.61, 1 at 2.89"}, "neighbours in the perfect cell": {"Si": "1 at 2.33, 1 at 2.39, 1 at 2.43", "Pd": "1 at 2.72, 1 at 2.74, 1 at 2.88"}, "neighbours' mean Bader charges": {"Si": 0.75, "Pd": -0.5}}], "structure": {"elements, in order": "Si12Pd24Si18Pd32", "positions": [[-6.4714, 4.4824, 6.5], [3.2357, 7.9219, 8.4796], [0.0, 10.4338, 8.9745], [-6.4714, 6.3375, 9.4694], [6.4714, 4.4824, 6.5], [-3.2357, 7.9219, 8.4796], [3.2357, 3.8256, 8.9745], [6.4714, 6.3375, 9.4694], [0.0, 4.4824, 6.5], [0.0, 1.3137, 8.4796], [-3.2357, 3.8256, 8.9745], [0.0, 6.3375, 9.4694], [0.8564, 10.7643, 6.7039], [-1.2734, 6.7081, 7.1737], [-1.7129, 9.5063, 7.4898], [-4.5091, 5.6962, 7.8059], [0.8564, 8.2482, 8.2757], [2.5469, 10.4338, 8.9745], [0.8564, 12.6194, 9.6732], [-1.2734, 8.5631, 10.1431], [4.0921, 4.1561, 6.7039], [-7.7448, 6.7081, 7.1737], [1.5228, 2.8981, 7.4898], [-1.2734, 12.3044, 7.8059], [-5.615, 8.2482, 8.2757], [-3.9245, 10.4338, 8.9745], [4.0921, 6.0112, 9.6732], [1.9623, 1.9549, 10.1431], [-2.3793, 4.1561, 6.7039], [5.198, 6.7081, 7.1737], [4.7585, 9.5063, 7.4898], [1.9623, 5.6962, 7.8059], [-2.3793, 1.64, 8.2757], [-0.6888, 3.8256, 8.9745], [-2.3793, 6.0112, 9.6732], [5.198, 8.5631, 10.1431], [3.2416, 9.7326, 11.3533], [0.0008, 12.3439, 11.9602], [0.015, 8.1737, 12.4617], [-6.5572, 5.1159, 14.2541], [3.4145, 7.599, 14.9416], [0.0606, 9.6255, 14.8602], [-3.2494, 9.763, 11.3475], [3.2268, 5.733, 11.96], [-6.4546, 8.2102, 12.5209], [6.419, 4.9967, 14.327], [-3.1105, 7.5983, 14.9784], [3.2029, 3.1215, 14.9359], [-0.0315, 3.1705, 11.3663], [-3.274, 5.7279, 11.9651], [6.5256, 8.1427, 12.5012], [-0.0976, 5.0192, 14.3015], [0.1062, 0.9956, 14.9879], [-3.3884, 3.0866, 14.8612], [-4.9368, 4.7572, 10.4337], [1.9699, 7.5736, 10.8037], [0.8799, 10.1336, 11.3506], [-7.1375, 5.8288, 11.8989], [-2.3962, 7.9001, 12.6085], [-1.3679, 10.5107, 13.0255], [1.5916, 6.7086, 13.5542], [2.2447, 9.4733, 13.9581], [0.7931, 11.8756, 14.2778], [-0.7454, 7.3826, 14.8446], [-1.6947, 11.3762, 10.4265], [-4.5482, 7.5558, 10.8026], [4.076, 3.5231, 11.3296], [5.8194, 5.7262, 11.9425], [0.841, 1.3136, 12.6338], [1.821, 3.9557, 13.0461], [-4.8793, 6.692, 13.5699], [-4.4286, 9.4186, 13.8618], [4.0314, 5.2896, 14.268], [-7.2169, 7.4517, 14.88], [-2.215, 9.7518, 15.4703], [1.5296, 4.7708, 10.4282], [-1.2839, 0.9631, 10.809], [-2.426, 3.5248, 11.3617], [-0.6737, 5.7512, 11.9461], [4.1343, 7.8856, 12.6232], [-4.7806, 3.9434, 13.1182], [8.067, 6.6331, 13.5832], [-1.2431, 2.7846, 13.8652], [-2.5001, 5.2537, 14.2522], [5.7426, 7.424, 14.9078], [0.9378, 3.1756, 15.486]]}}}, {"form": 2, "energy, eV": {"r²SCAN": 0.49, "PBEsol": 0.57, "RPBE": 0.4}, "in r²SCAN": {"parts": [{"part": "Pd vacancy", "site's depth under the top": 0.6}]}}, {"form": 3, "energy, eV": {"r²SCAN": 0.91, "PBEsol": 1.03, "RPBE": 0.78}, "in r²SCAN": {"parts": [{"part": "Pd vacancy", "site's depth under the top": 1.7}]}}, {"form": 4, "energy, eV": {"r²SCAN": 0.99, "PBEsol": 1.07, "RPBE": 0.85}, "in r²SCAN": {"parts": [{"part": "Pd vacancy", "site's depth under the top": 1.2}]}}, {"form": 5, "energy, eV": {"r²SCAN": 1.15, "PBEsol": 1.24, "RPBE": 0.98}, "in r²SCAN": {"parts": [{"part": "Pd vacancy", "site's depth under the top": 0.6}, {"part": "Pd vacancy", "site's depth under the top": 0.0}, {"part": "Pd adatom", "height over the top": 0.23, "straight beneath": "Pd, 7.9 down", "neighbours": {"Si": "2 at 2.40, 1 at 2.71", "Pd": "2 at 2.71, 1 at 2.97"}}], "the parts' distances from each other": [4.63, 3.5, 2.29]}}, {"form": 6, "energy, eV": {"r²SCAN": 1.16, "PBEsol": 1.29, "RPBE": 0.97}, "in r²SCAN": {"parts": [{"part": "Pd vacancy", "site's depth under the top": 0.0}, {"part": "Pd vacancy", "site's depth under the top": 0.6}, {"part": "Pd adatom", "height over the top": 0.42, "straight beneath": "Pd, 7.6 down", "neighbours": {"Si": "1 at 2.29, 1 at 2.37", "Pd": "1 at 2.77, 1 at 2.81"}}], "the parts' distances from each other": [4.63, 4.84, 2.23]}}, {"form": 7, "energy, eV": {"r²SCAN": 1.31, "PBEsol": 1.42, "RPBE": 1.13}, "in r²SCAN": {"parts": [{"part": "Pd vacancy", "site's depth under the top": 0.0}, {"part": "Pd vacancy", "site's depth under the top": 1.2}, {"part": "Pd adatom", "height over the top": 0.16, "straight beneath": "Pd, 7.9 down", "neighbours": {"Si": "1 at 2.33, 1 at 2.44, 1 at 2.49", "Pd": "1 at 2.67, 1 at 2.90"}}], "the parts' distances from each other": [3.92, 2.52, 2.38]}}], "hops, with energies likewise": [{"hop": 1, "from form": 1, "to form": 3, "moves": ["Pd goes 2.18 Å, from Pd's site to Pd's site"], "saddle, eV": {"r²SCAN": 1.13, "PBEsol": 1.22, "RPBE": 1.01}}, {"hop": 2, "from form": 1, "to form": 6, "moves": ["Pd goes 2.24 Å, from Pd's site to off the sites"], "saddle, eV": {"r²SCAN": 1.22, "PBEsol": 1.29, "RPBE": 1.07}}, {"hop": 3, "from form": 5, "to form": 2, "moves": ["Pd goes 2.37 Å, from off the sites to Pd's site"], "saddle, eV": {"r²SCAN": 1.28, "PBEsol": 1.44, "RPBE": 1.07}}, {"hop": 4, "from form": 2, "to form": 1, "moves": ["Pd goes 2.86 Å, from Pd's site to Pd's site"], "saddle, eV": {"r²SCAN": 1.34, "PBEsol": 1.46, "RPBE": 1.14}}, {"hop": 5, "from form": 1, "to form": 7, "moves": ["Pd goes 2.36 Å, from Pd's site to off the sites"], "saddle, eV": {"r²SCAN": 1.48, "PBEsol": 1.57, "RPBE": 1.28}}, {"hop": 6, "from form": 4, "to form": 3, "moves": ["Pd goes 2.63 Å, from Pd's site to Pd's site"], "saddle, eV": {"r²SCAN": 1.71, "PBEsol": 1.83, "RPBE": 1.53}, "r²SCAN Vineyard prefactor from form 1, THz": 24.0}, {"hop": 7, "from form": 5, "to form": 6, "moves": ["Pd goes 2.83 Å"], "saddle, eV": {"r²SCAN": 1.75, "PBEsol": 1.89, "RPBE": 1.49}, "r²SCAN Vineyard prefactor from form 1, THz": 71.0}, {"hop": 8, "from form": 4, "to form": 7, "moves": ["Pd goes 2.54 Å, from Pd's site to off the sites"], "saddle, eV": {"r²SCAN": 1.78, "PBEsol": 1.96, "RPBE": 1.51}, "r²SCAN Vineyard prefactor from form 1, THz": 24.0}], "directions": {"along [010]": {"note": "In r²SCAN the lowest routes run no nearer than 64° to this direction, and count by their component. To go straight that way takes a higher hop.", "the hops in one period of r²SCAN's route, each in some orientation and sense": [7, 2, 4, 3], "limiting hop": {"r²SCAN": 7, "PBEsol": 7, "RPBE": 7}, "migration barrier, eV": {"r²SCAN": 1.75, "PBEsol": 1.89, "RPBE": 1.49, "spread": "0.40 eV, or 23% of their mean size"}, "activation energy, with its formation, eV": {"r²SCAN": 2.04, "PBEsol": 2.21, "RPBE": 1.83, "spread": "0.39 eV, or 19% of their mean size"}, "rates": {"r²SCAN unstable mode, i THz": 1.5, "r²SCAN Vineyard prefactor from form 1, in the fixed cell, THz": 71.0, "log10 of the passages over one such saddle each way, per second, over the number of defects in the lowest form": {"100 °C": {"r²SCAN": -9.8, "PBEsol": -11.7, "RPBE": -6.3, "spread": 5.4}, "300 °C": {"r²SCAN": -1.6, "PBEsol": -2.8, "RPBE": 0.7, "spread": 3.5}, "400 °C": {"r²SCAN": 0.7, "PBEsol": -0.3, "RPBE": 2.7, "spread": 3.0}}}, "log10 of the defect's own diffusion coefficient at 300 °C, in cm²/s": {"r²SCAN": -16.3, "PBEsol": -17.6, "RPBE": -14.1}, "log10 of δD, in cm³/s": {"100 °C": {"r²SCAN": -37.6, "PBEsol": -39.7, "RPBE": -34.7, "spread": 5.0}, "300 °C": {"r²SCAN": -27.8, "PBEsol": -29.1, "RPBE": -26.0, "spread": 3.1}, "400 °C": {"r²SCAN": -25.1, "PBEsol": -26.2, "RPBE": -23.6, "spread": 2.6}}, "limiting saddle, in r²SCAN": {"moving atoms": [{"element": "Pd", "off the straight line": 0.27, "neighbours": {"Si": "1 at 2.39, 1 at 2.41", "Pd": "1 at 2.61"}}], "structure": {"elements, in order": "Si12Pd24Si18Pd32", "positions": [[-6.4714, 4.4824, 6.5], [3.2357, 7.9219, 8.4796], [0.0, 10.4338, 8.9745], [-6.4714, 6.3375, 9.4694], [6.4714, 4.4824, 6.5], [-3.2357, 7.9219, 8.4796], [3.2357, 3.8256, 8.9745], [6.4714, 6.3375, 9.4694], [0.0, 4.4824, 6.5], [0.0, 1.3137, 8.4796], [-3.2357, 3.8256, 8.9745], [0.0, 6.3375, 9.4694], [0.8564, 10.7643, 6.7039], [-1.2734, 6.7081, 7.1737], [-1.7129, 9.5063, 7.4898], [-4.5091, 5.6962, 7.8059], [0.8564, 8.2482, 8.2757], [2.5469, 10.4338, 8.9745], [0.8564, 12.6194, 9.6732], [-1.2734, 8.5631, 10.1431], [4.0921, 4.1561, 6.7039], [-7.7448, 6.7081, 7.1737], [1.5228, 2.8981, 7.4898], [-1.2734, 12.3044, 7.8059], [-5.615, 8.2482, 8.2757], [-3.9245, 10.4338, 8.9745], [4.0921, 6.0112, 9.6732], [1.9623, 1.9549, 10.1431], [-2.3793, 4.1561, 6.7039], [5.198, 6.7081, 7.1737], [4.7585, 9.5063, 7.4898], [1.9623, 5.6962, 7.8059], [-2.3793, 1.64, 8.2757], [-0.6888, 3.8256, 8.9745], [-2.3793, 6.0112, 9.6732], [5.198, 8.5631, 10.1431], [3.2259, 9.7898, 11.3802], [-0.0425, 12.3527, 11.9661], [0.0058, 8.182, 12.3707], [-6.5514, 4.9587, 14.2967], [3.2538, 7.5407, 15.053], [-0.1297, 9.624, 14.8321], [-3.2532, 9.7429, 11.3727], [3.2606, 5.7297, 11.937], [-6.4124, 8.1298, 12.4904], [6.3452, 5.0427, 14.3322], [-3.0844, 7.5994, 14.9818], [3.0918, 3.0254, 14.8359], [-0.0006, 3.1412, 11.363], [-3.2041, 5.7237, 11.9806], [6.4718, 8.1886, 12.4788], [0.0195, 5.1443, 14.3683], [0.1713, 0.991, 14.9311], [-3.1678, 3.0212, 14.8563], [-4.9279, 4.7775, 10.4365], [2.0184, 7.6247, 10.7313], [0.8294, 10.1575, 11.3271], [-7.1287, 5.7275, 11.9388], [-2.3397, 7.8782, 12.701], [-1.4932, 10.5721, 13.0527], [1.568, 6.6957, 13.3245], [1.9628, 9.3604, 13.8915], [0.7584, 11.8619, 14.2344], [4.2234, 9.7185, 15.4334], [-1.7138, 11.3737, 10.4266], [-4.4734, 7.5793, 10.8189], [4.0586, 3.5127, 11.3451], [5.7911, 5.759, 11.9615], [0.8928, 1.2786, 12.6199], [1.707, 3.9203, 13.0901], [-4.8688, 6.6334, 13.5844], [-4.4497, 9.3992, 13.842], [3.9301, 5.2426, 14.2824], [-7.2129, 7.3667, 14.8999], [-2.3139, 9.7431, 15.5242], [1.5391, 4.7825, 10.4322], [-1.2685, 0.9629, 10.8008], [-2.3722, 3.5077, 11.3297], [-0.6842, 5.737, 11.9418], [4.0706, 7.9275, 12.6566], [-4.5753, 3.9219, 13.0419], [8.0411, 6.7291, 13.5755], [-0.9683, 2.9052, 13.9577], [-2.3623, 5.3373, 14.3016], [5.6781, 7.3735, 14.8724], [1.2718, 6.5198, 15.9072]]}}}, "across [010]": {"note": "In r²SCAN the lowest routes run no nearer than 26° to this direction, and count by their component. To go straight that way takes a higher hop.", "the hops in one period of r²SCAN's route, each in some orientation and sense": [7, 2, 4, 3], "limiting hop": {"r²SCAN": 7, "PBEsol": 7, "RPBE": 7}, "energies and rates": "the same as along [010]", "log10 of the defect's own diffusion coefficient at 300 °C, in cm²/s": {"r²SCAN": -15.9, "PBEsol": -17.1, "RPBE": -13.6}, "log10 of δD, in cm³/s": {"100 °C": {"r²SCAN": -37.2, "PBEsol": -39.1, "RPBE": -34.2, "spread": 4.9}, "300 °C": {"r²SCAN": -27.4, "PBEsol": -28.6, "RPBE": -25.5, "spread": 3.1}, "400 °C": {"r²SCAN": -24.8, "PBEsol": -25.7, "RPBE": -23.1, "spread": 2.6}}}}, "for reference, copper's vacancy on (111), calculated alike": {"migration barrier, eV": {"r²SCAN": 0.74, "PBEsol": 0.75, "RPBE": 0.63}, "activation energy, with its formation, eV": {"r²SCAN": 1.61, "PBEsol": 1.68, "RPBE": 1.35}}, "doubts": ["Some of these results are doubtful; see the notes after them."], "notes_on_the_results": {"doubts": ["The crystal distorts easily: one vacancy or antisite can shift half of the bulk cell's atoms by about 0.08 Å or more, so its defects' energies and entropies may depend on the cell more than most crystals' do.", "The perfect crystal is close to unstable: its cell's softest vibration, of 0.4 THz, goes to 0.8i THz when its lengths grow by 1%. So its harmonic entropies and prefactors, and the numbers of defects and rates that rest on them, may be off tenfold or more."]}, "run_times": ["r²SCAN relaxation of the crystal, and its stresses in each functional, in the DFT code (9 atoms): 95 s on 16 vCPUs (AMD EPYC).", "r²SCAN relaxation of the clean face in the DFT code (29 atoms): 47 s on 16 vCPUs (AMD EPYC).", "r²SCAN relaxation (87 atoms): 47 s on 16 vCPUs (AMD EPYC).", "r²SCAN single point, with a search for lower electronic states, in the DFT code, 16 runs (86 to 87 atoms): 21 to 37 s each on one H100.", "PBEsol single point, with a search for lower electronic states, in the DFT code (87 atoms): 194 s on 16 vCPUs (Intel Xeon).", "RPBE single point, with a search for lower electronic states, in the DFT code, 16 runs (86 to 87 atoms): 15 to 23 s each on one H100.", "r²SCAN vibrations in the DFT code (87 atoms): 149 s on one H100.", "search for forms and paths on a learned potential (86 atoms): 4,057 s on 16 vCPUs (AMD EPYC).", "r²SCAN single points on proposed structures in the DFT code, 11 runs (86 atoms): 9 to 27 s each on one H100.", "r²SCAN relaxation, 7 runs (86 atoms): 10 to 19 s each on one H100.", "r²SCAN climbing-image elastic band in the DFT code, 11 runs (86 atoms): 23 to 47 s each on one H100.", "PBEsol single point, with a search for lower electronic states, in the DFT code, 15 runs (86 atoms): 14 to 27 s each on one H100.", "r²SCAN vibrations, for some of the atoms, in the DFT code, 12 runs (86 atoms): 106 to 126 s each on one H100.", "search for forms and paths on a learned potential (86 atoms): 1,457 s on 32 vCPUs (Intel Xeon)."]}